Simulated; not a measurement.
{"formula": "ZrP2S6", "space_group": "Fdd2", "property": "Pockels effect", "method": {"name": "r²SCAN perturbation theory for χ⁽²⁾, the Raman tensors and the Born charges, and r²SCAN+rVV10 finite displacements for the vibrations at Γ, in a clamped cell at 0 K and at low optical frequency", "program": "The DFT code, with our own scripts for combining those by Veithen, Gonze and Ghosez's formula", "known_error": "In our tests on ten bulk crystals with gaps over 1.5 eV in r²SCAN, a main entry was typically 16% from the measured one and 0.6 to 1.3 times it, but three or four times off against films of AlN and GaN, and other entries were rougher."}, "notes": ["r is in Voigt's notation, with x, y and z along a, b and c. Symmetry gives the entries that aren't listed, and all change sign in the inverted crystal.", "Each largest value is over all polarisations of the light and directions of the field. The field's sense, which isn't given, is the one that makes r positive, and its parts' signs follow that.", "A field E changes the refractive index n by −n³rE/2.", "The remaining notes are on the crystal's structure and ground state.", "The gap in r²SCAN+rVV10 is typically 20 to 30% too narrow, by our tests."], "caution": "The crystal's structure or ground state is in some doubt; see the notes after the results.", "structure": {"cell": {"a": 7.651, "b": 11.427, "c": 21.806}, "sites": [["Zr", "8a", 0, 0, 0], ["P", "16b", 0.1116, 0.062, 0.1613], ["S", "16b", 0.0148, 0.2229, 0.9844], ["S", "16b", 0.006, 0.224, 0.1696], ["S", "16b", 0.0116, 0.2762, 0.3316]], "relaxed_in": "r²SCAN+rVV10", "starting_structure": "a guess, made by putting other elements into another crystal's structure, and relaxing or resizing it with learned potentials"}, "values": {"largest_r_pm_per_V": 5.81, "largest_n3r_pm_per_V": 76.0, "largest_n3r_over_the_permittivity_along_the_field_pm_per_V": 7.95, "of_the_largest_r": {"light_polarised": "along b", "field": "along c", "electrons_part_pm_per_V": 3.32, "ions_part_pm_per_V": 2.48, "clamped_permittivity_along_the_field": 10.7, "vibrations_that_give_most": [{"frequency_cm-1": 284, "part_pm_per_V": 1.58, "kinetic_energy": "83% on S and 13% on Zr"}, {"frequency_cm-1": 253, "part_pm_per_V": 1.06, "kinetic_energy": "91% on S"}, {"frequency_cm-1": 389, "part_pm_per_V": -0.61, "kinetic_energy": "81% on S and 19% on P"}]}, "of_the_largest_n3r": {"light_polarised": "along c", "field": "along c", "refractive_index": 2.436, "r_pm_per_V": 5.26, "electrons_part_pm_per_V": 1.83, "ions_part_pm_per_V": 3.43, "vibrations_that_give_most": [{"frequency_cm-1": 284, "part_pm_per_V": 1.38, "kinetic_energy": "83% on S and 13% on Zr"}, {"frequency_cm-1": 253, "part_pm_per_V": 1.03, "kinetic_energy": "91% on S"}]}, "of_the_largest_n3r_over_the_permittivity": {"light_polarised": "at θ = 33° from z and φ = 90° from x", "field": "at θ = 75° from z and φ = −90° from x", "refractive_index": 2.361, "r_pm_per_V": 4.79, "electrons_part_pm_per_V": 2.47, "ions_part_pm_per_V": 2.32, "clamped_permittivity_along_the_field": 7.93, "vibrations_that_give_most": [{"frequency_cm-1": 291, "part_pm_per_V": 1.05, "kinetic_energy": "70% on S and 27% on P"}]}, "r_pm_per_V": {"r23": 5.81, "r33": -5.26, "r42": 4.86, "r13": 2.27, "r51": 0.8}, "electrons_parts_pm_per_V": {"r23": 3.32, "r33": -1.83, "r42": 2.72, "r13": 0.3, "r51": 0.2}, "ions_parts_pm_per_V": {"r23": 2.48, "r33": -3.43, "r42": 2.15, "r13": 1.98, "r51": 0.59}, "refractive_indices_for_light_polarised": {"along a": 2.017, "along b": 2.202, "along c": 2.436}}, "ground_state": {"method": "r²SCAN+rVV10", "program": "dft", "energy_above_hull_meV_per_atom": 16, "magnetic_order": "none"}, "notes_on_the_results": {"notes": ["The electrons' response keeps r²SCAN's own gap, which is about 2.4 eV on its k-mesh, though a mesh can miss the band edges. The cell is clamped, as above its acoustic resonances, so the part that a piezoelectric strain adds is left out.", "The remaining notes are on the crystal's structure and ground state.", "The crystal lies 16 meV per atom above another structure of this formula, one from the Materials Project in space group P4_2/m."]}, "run_times": {"this_property": ["r²SCAN DFPT Raman tensors and χ⁽²⁾ with their ground state (18 atoms, 24 k-points, further k-points of its own for the field's response): 60 s on 16 vCPUs (AMD EPYC).", "r²SCAN+rVV10 finite-difference Γ-point phonons with their ground state (18 atoms, 32 k-points): 78 s on 16 vCPUs (AMD EPYC).", "r²SCAN DFPT permittivity and Born charges with their ground state (18 atoms, 32 k-points, further k-points of its own for the field's response): 24 s on 16 vCPUs (AMD EPYC).", "Together these used 43 vCPU-minutes."]}}